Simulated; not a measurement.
{"formula": "La2Co3CuGe4", "space_group": "P-4m2", "property": "band gap", "method": {"name": "HSE06, without phonons or spin–orbit coupling", "program": "dft", "known_error": "In our tests HSE06 closed several narrow gaps, of up to 0.3 eV, and an optical one of 0.75 eV. A zero can also be false where the real crystal has a lower symmetry."}, "notes": ["The remaining notes are on the crystal's structure and ground state.", "r²SCAN puts the magnetic metals Cr, Fe and Co too low in energy beside many of their compounds, so one that has been made can seem unstable, most of all where that element is among its competing phases.", "r²SCAN can give a metal moments that are too large, or that the real one lacks, and can choose the wrong order."], "caution": "Some of these results are doubtful; see the notes after them.", "values": {"band_gap_eV": 0.0}, "structure": {"cell": {"a": 4.206, "c": 9.787}, "sites": [["La", "2g", 0, 0.5, 0.2532], ["Co", "1a", 0, 0, 0], ["Co", "2g", 0, 0.5, 0.619], ["Cu", "1b", 0.5, 0.5, 0], ["Ge", "1c", 0.5, 0.5, 0.5], ["Ge", "1d", 0, 0, 0.5], ["Ge", "2g", 0, 0.5, 0.8627]], "relaxed_in": "r²SCAN", "starting_structure": "a calculated one from the Alexandria database"}, "ground_state": {"method": "r²SCAN", "program": "dft", "energy_above_hull_meV_per_atom": 70, "band_gap_eV": 0.0, "magnetic_order": "antiferromagnetic"}, "notes_on_the_results": {"notes": ["The moments change markedly in HSE06: one on Co is 1.68 μB, against 0.00 μB in r²SCAN.", "In a metal a hybrid usually overstates the moments of d electrons, so the larger moment needn't be the right one."]}, "run_times": {"this_property": ["HSE06 single point with band energies (20 atoms, 75 k-points, bands at 13 k-points, spin-polarised): 7.7 min on 32 vCPUs (Intel Xeon).", "HSE06 single point (20 atoms, 75 k-points, spin-polarised): 2.5 h on 16 vCPUs (Intel Xeon).", "Together these used 45 vCPU-hours."]}}